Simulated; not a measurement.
{"formula": "Bi2Te3", "space_group": "C2/m", "property": "orbital make-up of the electronic states", "method": {"name": "r²SCAN+rVV10, with Löwdin's projections of the states", "program": "our DFT code", "known_error": "In our tests on 61 crystals, our DFT code and VASP agreed within 0.05 eV on a centre and 1 point on a share nine times in ten, but another choice of orbitals often changes a share by 10 to 60% of itself, and typically moves a centre by 0.1 eV, or by 0.3 for an early metal's d and 0.7 for a metal's p."}, "notes": ["Our DFT code projects the states on free atoms' orbitals, made orthogonal by Löwdin's method, and our own script averages over energy, so counts and shares are approximate.", "A shell's centre is the mean energy of the middle 80% of its filled states, over all its element's atoms, and its marks are the means around their 10% and 90% points. Its count includes its share of the bonds, so a formally empty shell has one too.", "Energies are from the valence-band top, and states are counted down to −17 eV. A shell may have gaps between its marks, so its centre is a mean and needn't be a level. Weight in a distant band can pull a mark far out, and the centre too.", "The shares of the highest filled and the lowest empty state are means over any states that are degenerate with them. Those within 0.3 eV can differ, since a flatter band nearby can outweigh that state.", "The rest of the states lies in shells that aren't named, such as most elements' outer s, or in no orbital, as between the atoms.", "These states are calculated without spin–orbit coupling, which would split Bi 6p and Te 5p, and could mix or swap the make-up of the band edges.", "The remaining notes are on the crystal's structure and ground state.", "Without spin–orbit coupling, the gap in r²SCAN+rVV10 of a compound of Pb, Bi or Po can be far wider than the real one, as it is in PbTe and Bi₂Te₃.", "With spin–orbit coupling a gap in r²SCAN+rVV10 is usually too narrow, so it needn't be nearer the real one than the gap without."], "structure": {"cell": {"a": 15.744, "b": 4.322, "c": 10.213, "beta": 94.43}, "sites": [["Bi", "4i", 0.0222, 0, 0.2892], ["Bi", "4i", 0.232, 0, 0.6937], ["Te", "4i", 0.1734, 0, 0.1362], ["Te", "4i", 0.3641, 0, 0.5046], ["Te", "4i", 0.4287, 0, 0.1385]], "relaxed_in": "r²SCAN+rVV10", "starting_structure": "a calculated one from the Materials Cloud three-dimensional crystals database, as copied in the data set Massive Atomic Diversity"}, "values": {"filled_shells": {"Bi 6s": {"electrons_per_atom": 1.9, "centre_eV": -11.01, "lower_mark_eV": -13.0, "upper_mark_eV": -5.4}, "Bi 6p": {"electrons_per_atom": 2.7, "centre_eV": null, "lower_mark_eV": null, "upper_mark_eV": -1.6}, "Te 5s": {"electrons_per_atom": 1.9, "centre_eV": -10.82, "lower_mark_eV": -12.7, "upper_mark_eV": -7.5}, "Te 5p": {"electrons_per_atom": 4.3, "centre_eV": -2.37, "lower_mark_eV": -5.0, "upper_mark_eV": -0.7}}, "shares_within_0.3_eV_of_the_valence_band_top_percent": {"Te 5p": 86, "Bi 6p": 7, "Bi 6s": 2, "Te 5s": 2, "the rest": 2}, "shares_within_0.3_eV_of_the_conduction_band_bottom_percent": {"Bi 6p": 60, "Te 5p": 25, "Te 5s": 11, "Bi 6s": 2, "the rest": 3}, "shares_of_the_highest_filled_state_percent": {"Te 5p": 95, "Bi 6s": 1, "Bi 6p": 1, "Te 5s": 1, "the rest": 2}, "shares_of_the_lowest_empty_state_percent": {"Bi 6p": 66, "Te 5s": 15, "Te 5p": 14, "Bi 6s": 2, "the rest": 3}}, "ground_state": {"method": "r²SCAN+rVV10", "program": "our DFT code", "energy_above_hull_meV_per_atom": 66, "magnetic_order": "none"}, "notes_on_the_results": {"notes": ["Part of Bi 6p lies far down, among the s bands, which pull its lower mark down to −8.9 eV, and can pull its centre too, which comes out at −3.52 eV, so neither is given as a value.", "The remaining notes are on the crystal's structure and ground state.", "The crystal lies 66 meV per atom above another structure of this formula, a measured one (COD 9012064) in space group R-3m."]}, "run_times": {"this_property": ["Our DFT code, r²SCAN+rVV10 single point with density of states (10 atoms, 147 k-points, 1,014-point k-mesh for the density of states): 44 s on 16 vCPUs (AMD EPYC)."]}}